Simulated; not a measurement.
{"formula": "Rb3YAs2S8", "space_group": "P2_1", "property": "relaxed structure and formation energy", "method": {"name": "r²SCAN+rVV10", "program": "dft"}, "notes": ["A learned potential took the relaxation's first steps, and DFT finished it. No distortion of lower symmetry was looked for, except any that an order of spins or orbitals brings, so the crystal may be unstable against one.", "The hull is built from a list of measured and predicted phases of these elements, in the same method. Most of those were relaxed by a learned potential and then loosely by DFT, which in a few left the potential's cell as it was.", "In our tests the cohesive energies of 22 transition metals missed by 0.4 eV per atom on average, and a compound carries its elements' errors in proportion.", "A label such as Rb1 counts that element's sites, in the structure's order.", "Our list of phases has no other structure of this formula, so none was compared.", "The gap in r²SCAN+rVV10 is typically 20 to 30% too narrow, by our tests."], "structure": {"cell": {"a": 9.351, "b": 6.804, "c": 12.065, "beta": 90.52}, "sites": [["Rb", "2a", 0.0898, 0, 0.1573], ["Rb", "2a", 0.1229, 0.4984, 0.3911], ["Rb", "2a", 0.3584, 0.5006, 0.9319], ["Y", "2a", 0.3901, 0.0176, 0.6392], ["As", "2a", 0.1466, -0.0011, 0.8341], ["As", "2a", 0.4059, 0.9822, 0.3476], ["S", "2a", 0.0662, 0.4932, 0.1034], ["S", "2a", 0.1786, 0.2543, 0.7261], ["S", "2a", 0.1829, 0.7567, 0.7176], ["S", "2a", 0.2143, 0.992, 0.4489], ["S", "2a", 0.3161, -0.0022, 0.9547], ["S", "2a", 0.4013, 0.7298, 0.2395], ["S", "2a", 0.4203, 0.2503, 0.2531], ["S", "2a", 0.4224, 0.4186, 0.5338]], "relaxed_in": "r²SCAN+rVV10", "before_relaxation": {"source": "a guess, made by putting other elements into another crystal's structure, and relaxing or resizing it with learned potentials", "space_group": "P2_1", "cell": {"a": 9.651, "b": 6.835, "c": 12.165, "beta": 91.32}, "sites": [["Rb", "2a", 0.0852, 0, 0.1553], ["Rb", "2a", 0.127, 0.4928, 0.3903], ["Rb", "2a", 0.36, 0.5033, 0.9285], ["Y", "2a", 0.3903, 0.0164, 0.6376], ["As", "2a", 0.1506, 0.0019, 0.8303], ["As", "2a", 0.4085, 0.9807, 0.3468], ["S", "2a", 0.0571, 0.4968, 0.1114], ["S", "2a", 0.1835, 0.2541, 0.7226], ["S", "2a", 0.1871, 0.7605, 0.7158], ["S", "2a", 0.2231, 0.9885, 0.4454], ["S", "2a", 0.3109, 0.0014, 0.9553], ["S", "2a", 0.4059, 0.7286, 0.2401], ["S", "2a", 0.4224, 0.2498, 0.2549], ["S", "2a", 0.4264, 0.4179, 0.5331]]}}, "values": {"formation_energy_eV_per_atom": -1.098, "energy_above_hull_meV_per_atom": 0, "cohesive_energy_eV_per_atom": 3.78, "band_gap_eV": 1.71, "gap_is_direct": false, "least_direct_gap_eV": 1.73, "density_g_per_cm3": 3.25, "volume_Å3_per_atom": 27.41, "magnetic_order": "none", "dimensions_of_bonding": 3, "is_polar": true, "nearest_neighbours_Å": {"As–S": 2.13, "Y–S": 2.76, "Rb–S": 3.25}, "neighbours": {"Rb1": "9 S at 3.25 to 3.70 Å", "Rb2": "9 S at 3.32 to 3.71 Å [2 more S at 4.34 to 4.40 Å]", "Rb3": "9 S (8 at 3.33 to 3.58 and 1 at 4.04 Å) [1 more S at 4.27 Å]", "Y": "7 S at 2.76 to 3.03 Å and 1 As at 3.29 Å [1 more As at 3.53 Å]", "As1": "4 S (1 at 2.13, 1 at 2.14 and 2 at 2.19 Å) and 1 Y at 3.29 Å", "As2": "4 S (2 at 2.16 and 2 at 2.18 Å) [AsS₄ tetrahedron, angles 104 to 118°]", "S1": "1 As at 2.13 Å and 5 Rb at 3.42 to 3.52 Å", "S2, S3 and S7": "1 As at 2.16 to 2.19 Å, 1 Y at 2.76 to 2.85 Å and 3 Rb at 3.34 to 3.70 Å", "S4": "1 As at 2.18 Å, 1 Y at 2.82 Å and 4 Rb at 3.53 to 3.71 Å", "S5": "1 As at 2.14 Å and 4 Rb at 3.25 to 3.46 Å", "S6": "1 As at 2.16 Å, 1 Y at 2.83 Å and 4 Rb (1 at 3.56, 2 at 3.58 and 1 at 4.04 Å)", "S8": "1 As at 2.18 Å, 2 Y at 2.82 and 3.03 Å and 1 Rb at 3.32 Å"}, "shortest_distances_of_other_pairs_Å": {"Rb–As": 3.69}, "lowest_mixture_of_other_formulas": [{"formula": "RbAsS3", "space_group": "P2_1", "share_of_atoms": 0.536, "formation_energy_eV_per_atom": -0.645, "structure_is_by_analogy": true}, {"formula": "Rb3AsS4", "space_group": "Pnma", "share_of_atoms": 0.286, "formation_energy_eV_per_atom": -1.069, "structure_is_from": "Alexandria"}, {"formula": "Y2S3", "space_group": "Pnma", "share_of_atoms": 0.179, "formation_energy_eV_per_atom": -2.427, "structure_is_from": "the Materials Project"}], "energy_above_that_mixture_meV_per_atom": -14}, "notes_on_the_results": {"notes": ["Through its 7 S, Y shares edges with 3 As, and corners with 2 Y and 1 As. Through its 4 S, As1 shares an edge with 1 Y. Through its 4 S, As2 shares edges with 2 Y, and a corner with 1 Y. That count leaves out Rb.", "The formation energy is relative to bcc Rb, hcp Y (ferromagnetic in r²SCAN+rVV10, unlike the real metal; the moments lower that metal by about 40 meV per Y atom), grey As and orthorhombic S₈.", "The Y₂S₃ in the mixture lies 10 meV per atom below a measured form, which is in space group P2_1/m (COD 4030479).", "No moments survive from a start with parallel spins.", "The band gap is indirect, from the zone-boundary point k = (0.5, 0, 0) to Γ. The least direct gap lies at a point near k = (0.25, 0, 0). Here k is in the reciprocal axes of the conventional cell."], "on_the_method": {"known_error": "On compounds with a large volume per atom in our tests, it missed measured formation enthalpies by 0.06 eV per atom and volumes by 1.7% on average. Its competing phases and elements may have used any of our builds. Put on one zero, their energies agreed within 0.13 meV per atom in nine of ten, but about one magnetic run in fifty ended in another state."}}, "run_times": {"relaxation_and_ground_state": ["The learned potential PET-MAD, first guess at the structure, which DFT may not use (28 atoms): 11 s on 4 vCPUs (Intel Xeon).", "r²SCAN+rVV10 single point, 2 runs (28 atoms): 22 s (12 k-points, spin-polarised) and 27 s (48 k-points) on 16 vCPUs (Intel Xeon).", "r²SCAN+rVV10 relaxation (28 atoms, 12 k-points, 8 steps): 12 s on 16 vCPUs (AMD EPYC).", "r²SCAN+rVV10 single point with band energies, 2 runs (28 atoms, 12 k-points): 18 s (bands at 21 k-points) and 19 s (bands at 60 k-points) on 16 vCPUs.", "Together these used 27 vCPU-minutes."]}}